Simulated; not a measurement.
{"formula": "Cu2ZnO4", "space_group": "I4_1/a", "property": "orbital make-up of the electronic states", "method": {"name": "r²SCAN, with Löwdin's projections of the states", "program": "our DFT code", "known_error": "In our tests on 61 crystals, our DFT code and VASP agreed within 0.05 eV on a centre and 1 point on a share nine times in ten, but another choice of orbitals often changes a share by 10 to 60% of itself, and typically moves a centre by 0.1 eV, or by 0.3 for an early metal's d and 0.7 for a metal's p."}, "notes": ["Our DFT code projects the states on free atoms' orbitals, made orthogonal by Löwdin's method, and our own script averages over energy, so counts and shares are approximate.", "A shell's centre is the mean energy of the middle 80% of its filled states, over all its element's atoms, and its marks are the means around their 10% and 90% points. Its count includes its share of the bonds, so a formally empty shell has one too.", "What a shell has below the lowest energy that is counted, as in the 2s bands of N, O and F, is left out, so its count can be short.", "In our tests against measurement (in arXiv:1505.05245 and arXiv:2007.11150), r²SCAN put the d states of Zn and Cd 1.6 to 3.2 eV too high.", "Energies are from the valence-band top, and states are counted down to −12 eV, or −17 for Zn 3d. A shell may have gaps between its marks, so its centre is a mean and needn't be a level. Weight in a distant band can pull a mark far out, and the centre too.", "The shares of the highest filled and the lowest empty state are means over any states that are degenerate with them. Those within 0.3 eV can differ, since a flatter band nearby can outweigh that state.", "The rest of the states lies in shells that aren't named, such as most elements' outer s, or in no orbital, as between the atoms. Most metals' empty p shells aren't projected on, so their neighbours' counts and shares take in part of that weight.", "The remaining notes are on the crystal's structure and ground state.", "The gap of an oxide of Zn, Cd, In or tetravalent Sn in r²SCAN is often half the real one."], "structure": {"origin_choice": 2, "cell": {"a": 5.924, "c": 8.123}, "sites": [["Cu", "8c", 0, 0, 0], ["Zn", "4b", 0, 0.25, 0.625], ["O", "16f", 0.0654, 0.0016, 0.2213]], "relaxed_in": "r²SCAN", "starting_structure": "a calculated one from the Materials Project"}, "values": {"filled_shells": {"Cu 3d": {"electrons_per_atom": 9.0, "centre_eV": -3.21, "lower_mark_eV": -5.9, "upper_mark_eV": -1.1}, "Zn 3d": {"electrons_per_atom": 9.9, "centre_eV": -5.4, "lower_mark_eV": -6.5, "upper_mark_eV": -3.5}, "O 2p": {"electrons_per_atom": 5.1, "centre_eV": -3.67, "lower_mark_eV": -6.6, "upper_mark_eV": -0.7}}, "shares_within_0.3_eV_of_the_valence_band_top_percent": {"O 2p": 62, "Cu 3d": 34, "Zn 3d": 1, "the rest": 3}, "shares_within_0.3_eV_of_the_conduction_band_bottom_percent": {"O 2p": 48, "Cu 3d": 42, "Zn 3d": 1, "the rest": 9}, "shares_of_the_highest_filled_state_percent": {"O 2p": 64, "Cu 3d": 32, "Zn 3d": 1, "the rest": 3}, "shares_of_the_lowest_empty_state_percent": {"O 2p": 54, "Cu 3d": 39, "Zn 3d": 1, "the rest": 7}}, "ground_state": {"method": "r²SCAN", "program": "our DFT code", "energy_above_hull_meV_per_atom": 79, "magnetic_order": "none"}, "notes_on_the_results": {"notes": ["The remaining notes are on the crystal's structure and ground state.", "The crystal lies 79 meV per atom above another structure of this formula, one from the Materials Project in space group Fd-3m."]}, "run_times": {"this_property": ["Our DFT code, r²SCAN single point with density of states (14 atoms, 7×7×7 k-mesh, 13×13×13 k-mesh for the density of states): 16 s on 16 vCPUs (AMD EPYC)."]}}